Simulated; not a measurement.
{"formula": "Zr3BrCl7", "space_group": "P3m1", "property": "effective masses", "method": {"name": "r²SCAN+rVV10 without spin–orbit coupling or phonons, as the bare bands' conductivity masses, averaged over each edge's carriers at 300 K", "program": "The DFT code and BoltzTraP2 26.3.1"}, "notes": ["A carrier's mass is the harmonic mean over directions.", "The distance to the next band is the least at one k-point, among the states within 0.1 eV of the edge.", "The masses are averaged over magnetic domains.", "The moments are held in their order, which a real crystal may have lost at 300 K. Another order, even of nearly the same energy, can halve or double a heavy mass.", "Values are capped at 50 mₑ. A heavier mass is only rough, and the interpolation's noise can make it far too light.", "The remaining notes are on the crystal's structure and ground state.", "Without a U, the gap in r²SCAN+rVV10 of a compound with moments on an open d shell can be several times too narrow.", "r²SCAN+rVV10 can choose the wrong magnetic order, or give one to a crystal that really has none."], "caution": "Some of these results are doubtful; see the notes after them.", "structure": {"cell": {"a": 7.072, "c": 6.403}, "sites": [["Zr", "3d", 0.1464, 0.8536, 0], ["Br", "1a", 0, 0, 0.3191], ["Cl", "1b", "1/3", "2/3", 0.7734], ["Cl", "3d", 0.5003, 0.4997, 0.217], ["Cl", "3d", 0.8298, 0.1702, 0.7526]], "relaxed_in": "r²SCAN+rVV10", "starting_structure": "a calculated one from the Alexandria database"}, "values": {"electron_mass_mₑ": 5.4, "electron_masses_by_direction_mₑ": {"in the ab plane": 3.7, "along c": "over 50"}, "electron_density_of_states_mass_mₑ": 7.3, "effective_density_of_conduction_states_at_300_K_per_cm3": 4.9e+20, "distance_to_the_next_conduction_band_of_its_spin_eV": 0.05, "hole_mass_mₑ": "over 50", "hole_masses_by_direction_mₑ": {"in the ab plane": "over 50", "along c": "over 50"}, "hole_density_of_states_mass_mₑ": 22, "effective_density_of_valence_states_at_300_K_per_cm3": 2.6e+21, "distance_to_the_next_valence_band_of_its_spin_eV": 0.04}, "ground_state": {"method": "r²SCAN+rVV10", "program": "dft", "energy_above_hull_meV_per_atom": 0, "magnetic_order": "antiferromagnetic"}, "notes_on_the_results": {"notes": ["Electrons: 3.68 mₑ in the ab plane and 93 along c, with a harmonic mean of 5.42. Their density-of-states mass, with all bands and valleys, is 7.28 mₑ. At the edge's own wavevector, the next band of its spin lies 0.08 eV higher. Among the states within 0.1 eV of the edge, that vertical distance falls to about 0.05 eV.", "Holes: 91 mₑ in the ab plane and 240 along c, with a harmonic mean of 110. Their density-of-states mass, with all bands and valleys, is 22.3 mₑ. At the edge's own wavevector, the next band of its spin lies 0.10 eV lower. Among the states within 0.1 eV of the edge, that vertical distance falls to about 0.04 eV.", "The magnetic cell is twice as large as the crystal's primitive cell. That folds the bands, so the next band can be the same one, brought from another wavevector."], "on_the_method": {"known_error": "We have no test on magnets or on bands as narrow as its electrons' and holes', whose masses depend strongly on the functional, and whose real carriers often hop as small polarons."}}, "run_times": {"this_property": ["r²SCAN+rVV10 single point with band energies, 5 runs (22 atoms, 108 k-points, spin-polarised): from 33 s (bands at 32 k-points) to 3.4 min (bands at 320 k-points) on 16 vCPUs, summing to 7.7 min.", "BoltzTraP2, band interpolation and Boltzmann transport (22 atoms, 14 bands, 181 irreducible k-points): 8 s on 4 vCPUs (AMD EPYC).", "Together these used 2.1 vCPU-hours."]}}